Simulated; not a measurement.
{"formula": "PaS2Br2", "space_group": "C2/m", "property": "effective masses", "method": {"name": "r²SCAN+rVV10 without spin–orbit coupling or phonons, as the bare bands' conductivity masses, averaged over each edge's carriers at 300 K", "program": "The DFT code and BoltzTraP2 26.3.1", "known_error": "We have no test on magnets or on bands as narrow as its holes', whose masses depend strongly on the functional, and whose real carriers often hop as small polarons."}, "notes": ["The layers lie in the ab plane.", "A carrier's mass is the harmonic mean over directions.", "The distance to the next band is the least at one k-point, among the states within 0.1 eV of the edge.", "The masses are averaged over magnetic domains.", "A density-of-states mass is that of one band with both spins which would hold as many carriers.", "The moments are held in their order, which a real crystal may have lost at 300 K. Another order, even of nearly the same energy, can halve or double a heavy mass.", "Values are capped at 50 mₑ. A heavier mass is only rough, and the interpolation's noise can make it far too light.", "In reality an actinide's 5f bands are much changed by spin–orbit coupling and by correlation, which are left out, so the figures for any edge that is made of them are only a rough guide.", "Coordinates of k are in the reciprocal axes of the conventional cell.", "The remaining notes are on the crystal's structure and ground state.", "Few compounds of Pa have been made, so a missing competing phase is likelier than usual.", "A partly filled 5f shell has several states in r²SCAN, and a calculation can end in one that is up to 0.1 eV per atom above the lowest, with another gap and another ranking of the magnetic orders.", "r²SCAN puts the filled 5f levels of protactinium too high and the empty ones too low, so the real gap may be much wider than r²SCAN's, as it was by 1.5 to 2 eV in our tests of three dioxides.", "The ground state's two gaps alone don't show whether spin–orbit coupling has inverted the bands.", "r²SCAN+rVV10 can choose the wrong magnetic order, or give one to a crystal that really has none."], "caution": "Some of these results are doubtful; see the notes after them.", "values": {"electron_mass_mₑ": 2.9, "electron_masses_by_direction_mₑ": {"along b": 2.0, "along a": 2.4, "normal to the ab plane": 7.9}, "electron_mass_within_layers_mₑ": 2.2, "electron_density_of_states_mass_mₑ": 1.8, "effective_density_of_conduction_states_at_300_K_per_cm3": 6.1e+19, "conduction_bottom_at": "zone-boundary point k = (0.5, 0.5, −0.5)", "distance_to_the_next_conduction_band_of_its_spin_eV": 0.2, "distance_to_the_conduction_bottom_of_the_other_spin_eV": 0.52, "hole_mass_mₑ": 5.1, "hole_masses_by_direction_mₑ": {"along b": 2.1, "along a": 9.8, "normal to the ab plane": "over 50"}, "hole_mass_within_layers_mₑ": 3.4, "hole_density_of_states_mass_mₑ": 5.2, "effective_density_of_valence_states_at_300_K_per_cm3": 3e+20, "valence_top_at": "zone-boundary point k = (0.5, 0.5, 0)", "distance_to_the_next_valence_band_of_its_spin_eV": 0.45, "distance_to_the_valence_top_of_the_other_spin_eV": 1.81}, "structure": {"cell": {"a": 7.079, "b": 12.754, "c": 7.062, "beta": 111.53}, "sites": [["Pa", "4g", 0, 0.1406, 0], ["S", "4i", 0.1432, 0, 0.3204], ["S", "4i", 0.3191, 0, 0.1416], ["Br", "8j", 0.2648, 0.3009, 0.2519]], "relaxed_in": "r²SCAN+rVV10", "starting_structure": "a calculated one from the Alexandria database"}, "ground_state": {"method": "r²SCAN+rVV10", "program": "dft", "energy_above_hull_meV_per_atom": 61, "magnetic_order": "ferromagnetic", "kind_of_order_is_decided_in_this_method": false}, "notes_on_the_results": {"notes": ["The valence band comes within 0.02 eV of its top at the zone-boundary point k = (0.5, 0.5, −0.5) too.", "Holes, whose edge lies at the zone-boundary point k = (0.5, 0.5, 0): 2.06 mₑ along b, 9.82 along a and 190 normal to the ab plane, with a harmonic mean of 5.07. Within the layers the mass runs from 2.06 mₑ along b to 9.82 along a, with a harmonic mean of 3.41. Their band comes within 0.02 eV of that edge at the zone-boundary point k = (0.5, 0.5, −0.5), where the gap counts as direct. Their density-of-states mass, that of one band with both spins which would hold as many carriers as all their valleys do, is 5.22 mₑ. At the edge's own wavevector, the next band of its spin lies 0.58 eV lower. Among the states within 0.1 eV of the edge, that vertical distance falls to about 0.45 eV. The other spin's edge lies about 1.81 eV lower.", "The gap of these bands, 0.24 eV, is well under HSE06's, 1.86, so their edges may be other states than the real ones, or have other shapes.", "The remaining notes are on the crystal's structure and ground state.", "The crystal's relaxation moved far from the starting structure.", "The ground state's moments on protactinium are the spins alone, without the orbital moments that spin–orbit coupling brings. The real moments on protactinium, and their order, may be quite different, or they may vanish.", "The magnetic order is undecided, since the lowest states are too close to rank with confidence.", "The gap depends on the order: in r²SCAN+rVV10 and on the same k-points, another state, with opposed spins and no net moment, has a gap that is 0.18 eV wider.", "A distortion to a lower symmetry strains the crystal by up to 0.4% and shifts atoms by up to 0.03 Å, which is averaged out in the structure that is given."]}, "run_times": {"this_property": ["r²SCAN+rVV10 single point with band energies, 5 runs (10 atoms, 150 k-points, spin-polarised): from 21 s (bands at 112 k-points) to 1.7 min (bands at 293 k-points) on 16 vCPUs (Intel Xeon), summing to 4.2 min.", "BoltzTraP2, band interpolation and Boltzmann transport (10 atoms, 6 bands, 624 irreducible k-points): 10 s on 4 vCPUs (Intel Xeon).", "Together these used 67 vCPU-minutes."]}}